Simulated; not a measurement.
{"formula": "ZnC8O4F4·4H2O", "space_group": "P-1", "property": "large polarons", "method": {"name": "r²SCAN+rVV10, by Fröhlich's model and Feynman's solution of it, from the band masses, the Born charges and the vibrations at Γ, with the response to a field in r²SCAN", "program": "dft", "known_error": "In our tests on six simple semiconductors and halides, the electrons' coupling lay within 20% of the value that follows from measurements in five (listed by Devreese, arXiv:cond-mat/0004497) and was half of it in CuCl (whose measured phonon we took from memory), and holes, edges of d or f bands and compounds of Pb, Bi or Po weren't tested."}, "notes": ["Masses are in electron masses, at the polar phonons' energy from each band edge, and α is the Fröhlich coupling. The model leaves out short-range forces, which can trap a carrier whatever its α.", "Here k is in the reciprocal vectors of the cell that is given.", "The remaining notes are on the crystal's structure and ground state.", "The gap in r²SCAN+rVV10 is typically 20 to 30% too narrow, by our tests."], "values": {"electron_frohlich_coupling": 6.18, "electron_polaron_binding_meV": null, "electron_polaron_mass_m_e": null, "hole_frohlich_coupling": 9.71, "hole_polaron_binding_meV": null, "hole_polaron_mass_m_e": null, "mean_longitudinal_polar_phonon_meV": 59}, "structure": {"cell": {"a": 5.04, "b": 6.481, "c": 8.954, "alpha": 73.26, "beta": 91.04, "gamma": 74.15}, "sites": [["Zn", "1a", 0, 0, 0], ["H", "2i", 0.1604, 0.1773, 0.209], ["H", "2i", 0.1853, 0.5916, 0.0847], ["H", "2i", 0.3138, 0.6596, 0.9277], ["H", "2i", 0.4225, -0.0049, 0.1815], ["C", "2i", 0.1843, 0.3673, 0.7638], ["C", "2i", 0.3421, 0.438, 0.6265], ["C", "2i", 0.3838, 0.3272, 0.513], ["C", "2i", 0.4593, 0.6134, 0.6087], ["O", "2i", 0.0204, 0.5201, 0.8052], ["O", "2i", 0.2283, 0.1586, 0.8269], ["O", "2i", 0.2207, 0.0366, 0.1837], ["O", "2i", 0.2927, 0.6925, 0.0263], ["F", "2i", 0.2669, 0.165, 0.5168], ["F", "2i", 0.4297, 0.7276, 0.7135]], "relaxed_in": "r²SCAN+rVV10", "starting_structure": "a measured one from the Crystallography Open Database"}, "ground_state": {"method": "r²SCAN+rVV10", "program": "dft", "energy_above_hull_meV_per_atom": 202, "magnetic_order": "none"}, "notes_on_the_results": {"notes": ["ε∞ is 2.63 and ε₀ is 4.64, and 1/ε∞ − 1/ε₀, as a mean over directions, is 0.165. The longitudinal polar modes that screen most lie between 17 and 199 meV. One mean stands for them only roughly.", "Electrons, at the zone-boundary point k = (0.5, 0.5, 0): the conductivity mass is 5.3, and α uses ⟨√m⟩² = 4.6. Summed over the polar modes, α is 6.18, and with a mean phonon of 58 meV the length √(ħ/2mω) is 3.8 Å. The polaron is bound by 401 meV, and its mass is 53. With the band's anisotropy, the coupling adds to the polaron's mass, to first order, as α = 7.35 would in a round band. By direction and band, the masses run from about 1.8 to 11 or more, so one mass stands for them only roughly. The polaron's binding and mass count as no value, since so strongly coupled a carrier may well trap itself and hop, which a large polaron's model doesn't describe. Many carriers would lie further from the edge than the band was followed, so the conductivity mass and the polaron's mass are rough.", "Holes, at the zone-boundary point k = (0.5, 0.5, 0): the conductivity mass is 16, and α uses ⟨√m⟩² = 13. Summed over the polar modes, α is 9.71, and with a mean phonon of 60 meV the length √(ħ/2mω) is 2.3 Å. The polaron is bound by 769 meV, and its mass is 2200. With the band's anisotropy, the coupling adds to the polaron's mass, to first order, as α = 12.39 would in a round band. By direction and band, the masses run from about 5.1 to 38 or more, so one mass stands for them only roughly. The polaron's binding and mass count as no value, since so strongly coupled a carrier may well trap itself and hop, which a large polaron's model doesn't describe. Many carriers would lie further from the edge than the band was followed, so the conductivity mass and the polaron's mass are rough.", "Each band within 0.12 eV of an edge is calculated out to 0.4 Å⁻¹ from it, and interpolated smoothly between the calculated directions. The conductivity mass is from the carriers' mean squared speed in those bands, by Boltzmann's weights. Their kT is set to two fifths of the phonons' energy, so that a parabolic band's current would be carried at that energy.", "For the coupling and the range of masses, a band is taken as a parabola in each direction, which understates α and the polaron's mass where it flattens further out. Where it doesn't reach the phonons' energy, the parabola is fitted where it comes nearest to that, and is rough. In the coupling, a split-off band counts by its Boltzmann factor at 300 K, or is left out if it's over 0.04 eV away and flat in some direction. A polaron's mass is the conductivity mass times the factor that Feynman's whole solution gives for the ellipsoid that best fits its band.", "The remaining notes are on the crystal's structure and ground state.", "Its volume ends 8% smaller than in the measured structure from which it began. The calculation leaves out thermal and zero-point expansion."]}, "run_times": {"this_property": ["r²SCAN+rVV10 finite-difference Γ-point phonons with their ground state (29 atoms, 48 k-points): 6.0 min on 16 vCPUs (AMD EPYC).", "r²SCAN DFPT permittivity and Born charges with their ground state (29 atoms, 48 k-points, further k-points of its own for the field's response): 21 s on 16 vCPUs (AMD EPYC).", "r²SCAN+rVV10 single point with band energies (29 atoms, 48 k-points, bands at 189 k-points): 19 s on 16 vCPUs (AMD EPYC).", "Together these used 1.8 vCPU-hours."]}}